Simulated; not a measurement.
{"formula": "SrAgBiSe3", "space_group": "P2_1/m", "property": "phonon spectrum", "method": {"name": "harmonic phonons by finite displacements in r²SCAN+rVV10", "program": "The DFT code for the forces and phonopy 4.13 for the interpolation, with our own scripts for the force constants and sums", "known_error": "In our tests of r²SCAN on insulators without moments, the highest optical frequency at Γ, without any longitudinal shift, was typically 1.3% from the measured one (91 crystals) and the entropy at 298 K 1.2% (62), with nine in ten within about 6 and 4%, but one soft polar mode was 30% too low."}, "notes": ["The force constants are from frozen waves at 8 distinct wavevectors, on a superlattice that is at least 8 Å across.", "The LO–TO splitting is from Born charges and ε∞ found by perturbation theory with r²SCAN.", "The optical frequencies at Γ are without the shift of the longitudinal modes.", "The sums over the modes are given whether or not the crystal survives to each temperature, and leave out anharmonicity and thermal expansion.", "An instability between the calculated wavevectors could be missed, as could a weak one to a uniform strain.", "The Debye temperature is that of a Debye spectrum with the same mean frequency, and can lie far from the usual one, which rests on the sound waves.", "The dispersion's lines are in the reciprocal axes of the conventional cell, and run from Γ up to the wave that doubles the primitive cell. A point with * is interpolated, which is least sure for the lowest branches, and can make a real mode imaginary. At ζ = 0 the longitudinal modes have their shift for that direction. On a superlattice under 10 Å across, a low mode with * can be off by half or more, as one was in our test of HfVGe. Here the interpolation may well make the lowest modes too soft.", "Wavevectors q are in the reciprocal axes of the conventional cell.", "The vibrations are calculated without spin–orbit coupling, which can shift them with such heavy atoms.", "The remaining notes are on the crystal's structure and ground state.", "r²SCAN+rVV10 puts Cu's and Ag's filled d levels too high, so such a compound's gap is typically 0.6 to 1.1 eV too narrow, and can close.", "With spin–orbit coupling a gap in r²SCAN+rVV10 is usually too narrow, so it needn't be nearer the real one than the gap without."], "caution": "Some of these results are doubtful; see the notes after them.", "values": {"has_imaginary_modes": false, "highest_frequency_cm-1": 184, "optical_frequencies_at_gamma_cm-1": [34, 36, 42, 43, 56, 59, 66, 66, 70, 74, 93, 95, 98, 101, 105, 109, 110, 112, 116, 116, 130, 134, 136, 136, 136, 142, 144, 146, 149, 154, 157, 159, 166], "highest_longitudinal_frequency_at_gamma_cm-1": 184, "frequencies_at_zone_boundary_cm-1": {"q = (1/2, 0, 1/2)": [18, 31, 40, 41, 43, 47, 58, 62, 65, 70, 73, 79, 83, 86, 90, 91, 95, 98, 98, 102, 106, 114, 117, 133, 134, 136, 140, 140, 146, 147, 149, 151, 163, 166, 174, 181], "q = (0, 0, 1/2)": [22, 26, 29, 29, 39, 46, 48, 56, 58, 66, 67, 72, 82, 84, 85, 97, 106, 107, 109, 113, 119, 123, 128, 134, 134, 134, 137, 140, 143, 144, 145, 153, 159, 164, 173, 174], "q = (1/2, 0, 0)": [27, 33, 34, 34, 36, 46, 53, 59, 68, 69, 70, 77, 79, 86, 89, 93, 96, 101, 108, 111, 113, 116, 122, 133, 134, 137, 139, 140, 143, 147, 147, 148, 162, 163, 168, 179], "q = (1/2, 1/2, 0)": [42, 42, 49, 49, 54, 54, 60, 60, 71, 71, 83, 83, 83, 83, 93, 93, 97, 97, 108, 108, 118, 118, 133, 133, 133, 133, 146, 146, 150, 150, 152, 152, 155, 155, 161, 161], "q = (0, 1/2, 0)": [42, 42, 47, 47, 56, 56, 57, 57, 68, 68, 74, 74, 81, 81, 93, 93, 106, 106, 111, 111, 122, 122, 129, 129, 135, 135, 142, 142, 147, 147, 151, 151, 158, 158, 162, 162], "q = (0, 1/2, 1/2)": [43, 43, 48, 48, 54, 54, 57, 57, 67, 67, 75, 75, 83, 83, 89, 89, 102, 102, 113, 113, 125, 125, 133, 133, 136, 136, 142, 142, 149, 149, 154, 154, 156, 156, 158, 158], "q = (1/2, 1/2, 1/2)": [43, 43, 45, 45, 55, 55, 56, 56, 77, 77, 79, 79, 83, 83, 94, 94, 105, 105, 110, 110, 120, 120, 125, 125, 139, 139, 147, 147, 148, 148, 153, 153, 155, 155, 158, 158]}, "dispersion_cm-1": {"(ζ, 0, 0)": {"ζ = 0": [0, 0, 0, 34, 36, 42, 43, 56, 59, 66, 67, 71, 80, 93, 95, 98, 101, 109, 110, 112, 116, 116, 128, 134, 136, 136, 136, 142, 144, 145, 146, 154, 155, 157, 166, 178], "ζ = 1/4*": [17, 21, 23, 36, 40, 42, 45, 57, 64, 69, 69, 70, 78, 91, 93, 98, 99, 105, 110, 112, 113, 115, 126, 134, 135, 137, 138, 139, 144, 146, 146, 150, 160, 160, 168, 178], "ζ = 1/2": [27, 33, 34, 34, 36, 46, 53, 59, 68, 69, 70, 77, 79, 86, 89, 93, 96, 101, 108, 111, 113, 116, 122, 133, 134, 137, 139, 140, 143, 147, 147, 148, 162, 163, 168, 179]}, "(0, ζ, 0)": {"ζ = 0": [0, 0, 0, 34, 36, 42, 43, 56, 66, 67, 71, 75, 81, 93, 95, 101, 104, 105, 109, 110, 112, 116, 130, 131, 136, 136, 136, 142, 144, 146, 149, 154, 157, 159, 166, 182], "ζ = 1/4*": [31, 34, 40, 44, 45, 56, 59, 62, 70, 72, 76, 87, 87, 89, 96, 98, 103, 104, 107, 110, 121, 121, 127, 131, 132, 136, 139, 140, 143, 144, 146, 151, 153, 155, 156, 179], "ζ = 1/2": [42, 42, 47, 47, 56, 56, 57, 57, 68, 68, 74, 74, 81, 81, 93, 93, 106, 106, 111, 111, 122, 122, 129, 129, 135, 135, 142, 142, 147, 147, 151, 151, 158, 158, 162, 162]}, "(0, 0, ζ)": {"ζ = 0": [0, 0, 0, 34, 36, 42, 43, 56, 59, 66, 67, 71, 80, 93, 95, 98, 101, 108, 109, 112, 116, 116, 130, 134, 136, 136, 136, 142, 143, 144, 146, 154, 157, 159, 166, 182], "ζ = 1/4*": [15, 15, 31, 34, 37, 37, 46, 56, 59, 66, 69, 69, 80, 89, 92, 98, 102, 107, 110, 114, 116, 118, 130, 134, 135, 136, 136, 141, 142, 144, 147, 154, 158, 162, 168, 180], "ζ = 1/2": [22, 26, 29, 29, 39, 46, 48, 56, 58, 66, 67, 72, 82, 84, 85, 97, 106, 107, 109, 113, 119, 123, 128, 134, 134, 134, 137, 140, 143, 144, 145, 153, 159, 164, 173, 174]}}, "density_of_states": {"bin_width_cm-1": 10, "percent_of_modes": [0, 0, 1, 4, 8, 7, 6, 6, 6, 7, 7, 6, 7, 9, 12, 9, 4, 1, 0]}, "mean_frequency_cm-1": 104, "mean_frequency_by_element_cm-1": {"Ag": 82, "Sr": 100, "Bi": 73, "Se": 122}, "debye_temperature_of_the_mean_frequency_K": 199, "widest_gap_cm-1": 0, "zero_point_energy_meV_per_atom": 19.3, "vibrational_free_energy_meV_per_atom": {"50 K": 18, "100 K": 10, "200 K": -19, "298 K": -60, "600 K": -231, "1000 K": -518}, "vibrational_entropy_J_per_K_mol_atoms": {"50 K": 8.1, "100 K": 20.0, "200 K": 35.4, "298 K": 45.0, "600 K": 62.3, "1000 K": 75.0}, "isochoric_heat_capacity_J_per_K_mol_atoms": {"50 K": 12.9, "100 K": 20.4, "200 K": 23.7, "298 K": 24.4, "600 K": 24.8, "1000 K": 24.9}, "isochoric_specific_heat_at_298_K_J_per_g_K": 0.228, "mean_on_site_force_constant_N_per_m": {"Ag": 54, "Sr": 56, "Bi": 83, "Se": 75}, "rms_displacement_along_one_axis_at_298_K_Å": null, "rms_displacement_along_one_axis_at_0_K_Å": null, "rms_displacement_by_axis_at_298_K_Å": null}, "structure": {"cell": {"a": 8.529, "b": 4.209, "c": 9.273, "beta": 103.56}, "sites": [["Ag", "2e", 0.0853, 0.25, 0.0844], ["Sr", "2e", 0.1922, 0.25, 0.746], ["Bi", "2e", 0.6749, 0.25, 0.6599], ["Se", "2e", 0.0954, 0.25, 0.3795], ["Se", "2e", 0.5682, 0.25, 0.34], ["Se", "2e", 0.7475, 0.25, 0.9915]], "relaxed_in": "r²SCAN+rVV10", "starting_structure": "a calculated one from the Alexandria database"}, "ground_state": {"method": "r²SCAN+rVV10", "program": "dft", "energy_above_hull_meV_per_atom": 31, "magnetic_order": "none"}, "notes_on_the_results": {"notes": ["No mode is imaginary at the wavevectors that were calculated. Between them the interpolation dips to 3i cm⁻¹ in a few modes, which is probably its own error. Calculated directly at q = (1/8, 0, −1/8), where it gave 3i, the lowest mode is 9 cm⁻¹.", "The zone's boundary is listed only where a wave doubles the cell. The softest mode there has 42% of its kinetic energy on Ag, 33% on Se and 24% on Bi. Ag moves furthest.", "The spectrum has no gap wider than 6 cm⁻¹.", "The displacements are unsettled and may be far off, and the sums at 50 to 200 K are less sure than the rest, since they rest on the longest waves, which the interpolation makes too soft."]}, "run_times": {"this_property": ["r²SCAN+rVV10 single point (12 atoms, 96 k-points): 38 s on 4 vCPUs (AMD EPYC).", "r²SCAN+rVV10 single point, 109 runs: from 15 s (12 atoms, 96 k-points) to 8.0 min (96 atoms, 20 k-points) on 16 vCPUs, summing to 2.4 h.", "r²SCAN DFPT permittivity and Born charges with their ground state (12 atoms, 72 k-points, further k-points of its own for the field's response): 68 s on 16 vCPUs (AMD EPYC).", "phonopy, phonon spectrum and thermal properties from given force constants (12 atoms): 6 s on 4 vCPUs (Intel Xeon).", "phonopy, phonon density of states from given force constants (12 atoms): 2 s on 4 vCPUs (Intel Xeon).", "phonopy, phonon dispersion from given force constants (12 atoms): 2 s on 4 vCPUs (Intel Xeon).", "Together these used 38 vCPU-hours."]}}